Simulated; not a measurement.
{"formula": "Ti10Si3As3", "space_group": "P-62m", "property": "orbital make-up of the electronic states", "method": {"name": "r²SCAN, with Löwdin's projections of the states", "program": "our DFT code", "known_error": "In our tests on 61 crystals, our DFT code and VASP agreed within 0.05 eV on a centre and 1 point on a share nine times in ten, but another choice of orbitals often changes a share by 10 to 60% of itself, and typically moves a centre by 0.1 eV, or by 0.3 for an early metal's d and 0.7 for a metal's p."}, "notes": ["Our DFT code projects the states on free atoms' orbitals, made orthogonal by Löwdin's method, and our own script averages over energy, so counts and shares are approximate.", "A shell's centre is the mean energy of the middle 80% of its filled states, over all its element's atoms, and its marks are the means around their 10% and 90% points. Its count includes its share of the bonds, so a formally empty shell has one too.", "Energies are from the Fermi level, and states are counted down to −17 eV. A shell may have gaps between its marks, so its centre is a mean and needn't be a level. Weight in a distant band can pull a mark far out, and the centre too.", "Densities of states are of both spins, and are converged to about 5%, except beside narrow peaks and in dips. Those at the Fermi level are averaged over about 0.1 eV, so beside a steep edge they take in its tail.", "The rest of the states lies in shells that aren't named, such as most elements' outer s, or in no orbital, as between the atoms. Most metals' empty p shells aren't projected on, so their neighbours' counts and shares take in part of that weight."], "structure": {"cell": {"a": 7.476, "c": 5.133}, "sites": [["Ti", "3f", 0.2544, 0, 0], ["Ti", "3g", 0.7485, 0, 0.5], ["Ti", "4h", "1/3", "2/3", 0.2463], ["Si", "3f", 0.6143, 0, 0], ["As", "3g", 0.39, 0, 0.5]], "relaxed_in": "r²SCAN", "starting_structure": "a calculated one from the Alexandria database"}, "values": {"filled_shells": {"Ti 3d": {"electrons_per_atom": 3.0, "centre_eV": -1.89, "lower_mark_eV": -5.3, "upper_mark_eV": -0.4}, "Si 3p": {"electrons_per_atom": 3.2, "centre_eV": -3.24, "lower_mark_eV": -5.7, "upper_mark_eV": -1.9}, "As 4s": {"electrons_per_atom": 1.5, "centre_eV": -12.42, "lower_mark_eV": -13.0, "upper_mark_eV": -9.3}, "As 4p": {"electrons_per_atom": 3.8, "centre_eV": -4.48, "lower_mark_eV": -6.3, "upper_mark_eV": -2.4}}, "states_at_the_fermi_level_per_eV_per_atom": 0.67, "mean_states_per_eV_per_atom_in_ranges_from_the_fermi_level": {"−1.5 to 0 eV": 0.73, "−0.3 to 0 eV": 0.57, "0 to 0.3 eV": 1.06, "0 to 1.5 eV": 0.88}, "shares_at_the_fermi_level_percent": {"Ti 3d": 90, "Si 3p": 2, "As 4p": 1, "the rest": 7}, "states_at_the_fermi_level_per_eV_per_atom_of_its_element": {"Ti 3d": 0.96, "Si 3p": 0.065, "As 4s": 0.009, "As 4p": 0.052}}, "ground_state": {"method": "r²SCAN", "program": "our DFT code", "energy_above_hull_meV_per_atom": 15, "magnetic_order": "none"}, "notes_on_the_results": {"notes": ["Within 1.5 eV of the Fermi level the density of states, per eV and atom and averaged over about 0.1 eV, is highest (1.36) at the upper end of that range. Within 1.5 eV of the Fermi level it is lowest (0.50) at −0.35 eV."]}, "run_times": {"this_property": ["Our DFT code, r²SCAN single point with density of states (16 atoms, 252 k-points, 1,300-point k-mesh for the density of states): 34 s on 16 vCPUs (AMD EPYC)."]}}